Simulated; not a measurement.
{"formula": "Rb2CdThSe4", "space_group": "P2/m", "property": "electric field gradients and quadrupole couplings", "method": {"name": "r²SCAN+rVV10", "program": "dft", "known_error": "In our tests on 74 crystals, 83 quadrupole couplings of various elements lay typically 10% from the measured ones, and within 25% four times in five, though small ones can be far off."}, "notes": ["The gradients are for atoms at rest. Vzz is the tensor's principal value of largest size. A coupling is the size of eQVzz/h, for the isotope's tabulated quadrupole moment Q (Stone, IAEA, INDC(NDS)-0833, 2021). A site's number counts its element's sites in the structure's order.", "Spin–orbit coupling is left out, which can move the gradients at and beside Th. In our tests it moved some heavy elements' by next to nothing, and Bi's in Bi₂Se₃ by over half.", "We haven't compared a gradient at Th with measurement, so the known error doesn't cover it.", "The remaining notes are on the crystal's structure and ground state.", "The gap in r²SCAN+rVV10 is typically 20 to 30% too narrow, by our tests."], "structure": {"cell": {"a": 7.281, "b": 4.284, "c": 8.358, "beta": 108.44}, "sites": [["Rb", "1a", 0, 0, 0], ["Rb", "1e", 0.5, 0.5, 0], ["Cd", "1f", 0, 0.5, 0.5], ["Th", "1g", 0.5, 0, 0.5], ["Se", "2m", 0.2275, 0, 0.6916], ["Se", "2n", 0.2721, 0.5, 0.2925]], "relaxed_in": "r²SCAN+rVV10", "starting_structure": "a calculated one from the Alexandria database"}, "values": {"sites": {"Rb1": {"Vzz_1e21_V_per_m2": -5.24, "asymmetry": 0.15, "Vzz_axis": "at 46° to its shortest bond (to Se)", "isotope": "87Rb", "quadrupole_coupling_size_MHz": 16.9, "highest_NQR_line_MHz": 8.49}, "Rb2": {"Vzz_1e21_V_per_m2": -5.45, "asymmetry": 0.05, "Vzz_axis": "at 40° to its shortest bond (to Se)", "isotope": "87Rb", "quadrupole_coupling_size_MHz": 17.6, "highest_NQR_line_MHz": 8.8}, "Cd": {"Vzz_1e21_V_per_m2": 6.2, "asymmetry": 0.4}, "Th": {"Vzz_1e21_V_per_m2": 9.62, "asymmetry": 0.3, "isotope": "229Th", "quadrupole_coupling_size_MHz": 724, "highest_NQR_line_MHz": 213}, "Se1": {"Vzz_1e21_V_per_m2": -9.91, "asymmetry": 0.7}, "Se2": {"Vzz_1e21_V_per_m2": 3.54, "asymmetry": 0.09}}}, "ground_state": {"method": "r²SCAN+rVV10", "program": "dft", "energy_above_hull_meV_per_atom": 40, "magnetic_order": "none"}, "run_times": {"this_property": ["r²SCAN+rVV10 single point with electric field gradients (8 atoms, 160 k-points): 30 s on 4 vCPUs (Intel Xeon)."]}}